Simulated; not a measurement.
{"formula": "Rb3GaF6", "space_group": "P2_1/c", "property": "spin–orbit splittings at the band edges", "method": {"name": "r²SCAN with spin–orbit coupling", "program": "dft", "known_error": "In our tests on 11 semiconductors with no atom heavier than tellurium, r²SCAN's split-off energies were typically 5% under the measured ones (in Carrier and Wei, arXiv:cond-mat/0403409), while its gaps are usually too narrow, and its spin splittings have had only one test against measurement (Sakano et al., arXiv:1205.3005)."}, "notes": ["The bands, and so the gap, were made self-consistent with spin–orbit coupling, with no atom moved.", "The crystal has an inversion, which with time reversal keeps every level twofold, so no band's spins are split.", "Coordinates of k are in the reciprocal axes of the conventional cell.", "The remaining notes are on the crystal's structure and ground state.", "The gap of a halide in r²SCAN is typically 25 to 35% too narrow, by our tests."], "structure": {"cell": {"a": 6.308, "b": 6.395, "c": 10.926, "beta": 124.75}, "sites": [["Rb", "2a", 0, 0, 0], ["Rb", "4e", 0.2589, 0.036, 0.7508], ["Ga", "2d", 0.5, 0, 0.5], ["F", "4e", 0.2276, 0.0229, 0.2946], ["F", "4e", 0.2885, 0.6699, 0.032], ["F", "4e", 0.3755, 0.2434, 0.5406]], "relaxed_in": "r²SCAN", "starting_structure": "a calculated one from the Alexandria database"}, "values": {"r²SCAN_gap_without_the_coupling_eV": 6.89, "r²SCAN_gap_with_the_coupling_eV": 6.89, "valence_top_at": "zone-boundary point k = (0, 0.5, 0.5)", "conduction_bottom_at": "Γ", "valence_spin_splitting_meV": 0, "valence_spin_splitting_coefficient_α_eV_Å": 0, "conduction_spin_splitting_meV": 0, "conduction_spin_splitting_coefficient_α_eV_Å": 0}, "ground_state": {"method": "r²SCAN", "program": "dft", "energy_above_hull_meV_per_atom": 7, "magnetic_order": "none"}, "notes_on_the_results": {"notes": ["Without the coupling, neither edge is a threefold level that lies clear of the other bands, so no split-off energy is given.", "The remaining notes are on the crystal's structure and ground state.", "The crystal lies 7 meV per atom above another structure of this formula, one built by analogy with a form of Rb₂KGaF₆, in space group I4/m."]}, "run_times": {"this_property": ["r²SCAN+SOC single point with band energies (20 atoms, 24 k-points, with a search for the band edges over many further k-points): 11 s on 16 vCPUs (Intel Xeon)."]}}